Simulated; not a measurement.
{"formula": "HfRh2P2", "space_group": "P-3m1", "property": "plasma frequency and Fermi velocity", "method": {"name": "r²SCAN", "program": "The DFT code and BoltzTraP2 26.3.1", "known_error": "In our tests on 28 metals, its plasma frequencies missed the measured ones by 13% in the median and were mostly too high, most of all in the magnets Fe and FeSn, at 1.7 and 2.6 times the measured."}, "notes": ["BoltzTraP2 interpolated the bands from 318 irreducible k-points. The sums over the Fermi surface are at 300 K, without spin–orbit coupling. The plasma frequency is Drude's, unscreened. All electrons are taken to have one mean free path λ, which isn't calculated. Correlations that make electrons heavier are left out."], "values": {"plasma_frequency_eV": 4.7, "rms_fermi_velocity_1e5_m_per_s": 5.81, "resistivity_times_mean_free_path_1e-16_ohm_m2": 14.1, "lowest_plasma_frequency_eV": 4.56, "highest_plasma_frequency_eV": 4.97, "resistivity_times_mean_free_path_along_best_axis_1e-16_ohm_m2": 12.8, "resistivity_times_mean_free_path_along_worst_axis_1e-16_ohm_m2": 14.8}, "structure": {"cell": {"a": 3.85, "c": 6.046}, "sites": [["Hf", "1a", 0, 0, 0], ["Rh", "2d", "1/3", "2/3", 0.3523], ["P", "2d", "1/3", "2/3", 0.7484]], "relaxed_in": "r²SCAN", "starting_structure": "a calculated one from the Alexandria database"}, "ground_state": {"method": "r²SCAN", "program": "dft", "energy_above_hull_meV_per_atom": 50, "magnetic_order": "none"}, "notes_on_the_results": {"notes": ["The plasma frequency is 4.56 eV in the ab plane and 4.97 along c, with a root mean square of 4.70. On their own k-mesh, these sums have 0.39 states per eV and atom at the Fermi level.", "The resistivity times λ is 14.8 × 10⁻¹⁶ Ω m² in the ab plane and 12.8 along c, with a harmonic mean of 14.1."]}, "run_times": {"this_property": ["r²SCAN single point with band energies, 3 runs (5 atoms, 700 k-points): from 11 s (bands at 119 k-points) to 13 s (bands at 320 k-points) on 4 vCPUs (AMD EPYC), summing to 37 s.", "BoltzTraP2, band interpolation and Boltzmann transport, 2 runs (5 atoms, 5 bands): 7 s (119 irreducible k-points) and 11 s (318 irreducible k-points) on 4 vCPUs (AMD EPYC).", "Together these used 3.7 vCPU-minutes."]}}